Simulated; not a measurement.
{"formula": "Y2Hf2O5Se2", "space_group": "I4/mmm", "property": "point defect", "of": {"defect": "Y vacancy"}, "method": {"name": "r²SCAN supercell at one k-point, searched from several starting structures in PBEsol, corrected for its size, and set against HSE06's band edges", "program": "VASP 6.6.1, with our DFT code for the band edges and the permittivity, and pydefect 0.10.1 for the correction", "known_error": "This sort of defect wasn't checked systematically, but donors' levels deeper than 0.1 eV were 0.4 eV from measured ones on average, and anion vacancies' 0.6 eV, and localised holes were up to 0.8 eV too deep; formation energies were 0.5 eV off for Schottky and Frenkel pairs, nearly all in halides, and a like calculation of neutral oxygen vacancies was 0.8 eV off."}, "notes": ["Charges from +1 to −3 were calculated, in a supercell of 99 atoms whose images lie 11.8 Å apart. There, at one mean-value k-point, away from Γ, VASP relaxed 31 defect structures with PBEsol, and then, with r²SCAN, the best at each charge that the defect held. A relaxation stops, often at its first step in the second functional, once it is predicted to gain under 4 meV more in the first or 8 meV in the second, and that gain is counted. One that runs out of steps may have up to 50 meV left. The size correction (after Kumagai and Oba) uses a static permittivity of 13.2 to 16.7 by axis.", "At a charge of −1 or above, the vacancy's holes can bond the anions around it in many ways. So further starting structures brought those anions together, or moved one towards the empty site. The most promising new structures, if any, were also relaxed in r²SCAN, and count where it finds them clearly lower. A still lower one isn't ruled out.", "The remaining notes are on the crystal's structure and ground state.", "The gap in r²SCAN is typically 20 to 30% too narrow, by our tests.", "With spin–orbit coupling a gap in r²SCAN is usually too narrow, so it needn't be nearer the real one than the gap without."], "caution": "Some of these results are doubtful; see the notes after them.", "structure": {"cell": {"a": 3.944, "c": 24.362}, "sites": [["Y", "4e", 0, 0, 0.3343], ["Hf", "4e", 0, 0, 0.0796], ["O", "2a", 0, 0, 0], ["O", "8g", 0, 0.5, 0.1031], ["Se", "4e", 0, 0, 0.2065]], "relaxed_in": "r²SCAN", "starting_structure": "a calculated one, made by putting other elements into a structure from the Materials Project or the Crystallography Open Database and relaxing it with the learned potential PET-OMat"}, "values": {"host_band_gap_eV": 3.1, "stable_charges": null, "transition_levels": [{"charges": "-1/-2", "above_valence_band_eV": null, "below_conduction_band_eV": null}, {"charges": "-2/-3", "above_valence_band_eV": 0.88, "below_conduction_band_eV": 2.22, "kind": "hole localised at the defect"}], "formation_energy_with_fermi_level_at_valence_band_top_eV": {"+1": 2.14, "-1": null, "-2": 4.0, "-3": 4.88}, "formation_energy_with_fermi_level_in_mid_gap_eV": 0.23, "growth_for_these_energies": {"favours_the_defect": "most", "chemical_potentials_from_elements_at_0_K_eV": {"Y": -5.5}, "in_equilibrium_with": ["the phases into which the crystal would decompose, in its place", "elemental Se", "solid Y₂Se₃ from the Materials Project"]}, "opposite_growth": {"chemical_potentials_from_elements_at_0_K_eV": {"Y": -1.74}, "in_equilibrium_with": ["the phases into which the crystal would decompose, in its place", "solid Y₂Se₃ from the Materials Project", "solid Y₃Se₄ (structure by analogy)"], "adds_to_formation_energy_eV": 3.76}, "unpaired_electrons": {"-2": 1, "-3": 0}}, "ground_state": {"method": "r²SCAN", "program": "our DFT code", "energy_above_hull_meV_per_atom": 35, "magnetic_order": "none"}, "notes_on_the_results": {"notes": ["Aligned by the mean electrostatic potential, HSE06's valence-band top lies 0.28 eV below r²SCAN's, and its conduction-band bottom 0.23 eV above r²SCAN's, whose gap is 2.60 eV with the supercell's settings. These values leave out spin–orbit coupling, which narrows the ground state's gap by 0.14 eV. Unless it is said below, a deep level stays put while those edges move, so its depth changes by that edge's shift.", "At the level (−2/−3) the hole is localised on a single Se (one with 1 Hf and 4 Y neighbours). Its energy is taken from the orbital that it empties, in the distorted cell with that orbital filled, since r²SCAN would spread it out, and moves with the valence-band top from r²SCAN to HSE06. In our tests holes that spread this far over their neighbours came out 0.2 to 0.3 eV too deep in a cell of the usual size.", "At a charge of −3, its 4 nearest O (at first 2.49 Å away) move about 0.3 Å outwards, and its 4 nearest Se (at first 2.96 Å away) move by under 0.05 Å on average. At a charge of +1, one Se atom nearby moves 2.0 Å towards the site, and then has 4 Se at 2.64 to 2.66 Å. At a charge of −2 the defect has the localised hole. 48% of its orbital is on one Se, with 10% on another Se and 7% on one Y nearby. The first Se's 4 bonds to Y, of 2.91 to 3.14 Å, change by between −0.05 and +0.16 Å, and its bond to Hf, of 3.00 Å, lengthens by 0.18 Å.", "These energies put the crystal 35 meV per atom above its competing phases of other formulas, so it is taken as level with them, which narrows the chemical potentials' range or fixes them.", "The following capture's numbers are only for information, and aren't settled, since the carrier is loosely trapped, and in GaN such a one's emission came out 0.8 eV too low. At a charge of −2 the defect can capture an electron from the conduction-band bottom, which frees 2.22 eV. The atoms then move, by 2.7 amu^½ Å in mass-weighted distance, and give 0.53 eV to phonons, so the emission peaks at 1.69 eV. Of that relaxation, 0.21 eV is the correction for the cell's size, mostly for the ions' polarisation beyond it. The motion and its forces are only those within the cell. By the forces that set off that motion, the phonons' mean energy is 33 meV, and so the Huang–Rhys factor is 16. That makes the band 0.31 eV wide at half its height in the cold, and 0.42 eV at 300 K. The two states' parabolas cross 1.3 eV up, which is the classical barrier to capture without light. Any error in HSE06's gap passes into these energies.", "These further numbers aren't settled. States at a charge of 0 and −1 aren't counted, since this method can't put a further, loosely held hole on the same footing as the trapped first one. If they are counted, then by r²SCAN's own states, at +1, 0, −1 and −3, without the trapped one, the metastable (0/−1) lies 0.24 eV above the valence-band top, and (+1/−3) lies 0.69 eV above the valence-band top.", "Whether a charge more positive than −1 is stable isn't known, since that turns on an energy that this method can't give.", "These numbers aren't settled, and are only for information. The charges that came out stable are +1, −2 and −3. With the Fermi level at the valence-band top, the formation energy came out at 3.83 eV or less at a charge of −1. A bound isn't a run's energy, but that of the next charge with a weakly bound carrier added. Counted from the valence-band top, the runs put the level (+1/−2) at 0.62 eV.", "O₂ is taken as no richer than at 1000 K and 1 bar, and all else is at 0 K. With the Fermi level less than 1.47 eV below the conduction-band bottom its energy is below zero, so it would form until it had pushed the Fermi level back.", "Only the nearest neighbours are listed, so longer bonds may be left out. HSE06 often makes so wide a gap too narrow, by a few tenths of an eV or, in the widest, by over 2 eV, so levels may lie further from one edge or both than is given, and one just inside the true gap may be missed. The edges' error also passes into the formation energies of charged states, and of those with a shallow or localised carrier."]}, "run_times": {"this_property": ["Our DFT code, HSE06 single point (11 atoms, 49 k-points): 27 s on 16 vCPUs (AMD EPYC).", "Our DFT code, r²SCAN single point with band energies (11 atoms, 144 k-points, bands at 4 k-points): 10 s on 4 vCPUs (AMD EPYC).", "Our DFT code, r²SCAN DFPT Γ-point phonons, permittivity and Born charges with their ground state (11 atoms, 100 k-points, further k-points of its own for the field's response): 35 s on 16 vCPUs (AMD EPYC).", "pydefect, finite-size charge corrections, 38 runs: 2 to 8 s each on 4 vCPUs (AMD EPYC), summing to 2.0 min.", "Its runs, timed or not, include those on the perfect crystal, and any on an element, but not those behind its hull of competing phases."]}}